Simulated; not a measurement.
{"formula": "SrC8", "space_group": "Fddd", "property": "band gap", "method": {"name": "HSE06, without phonons or spin–orbit coupling", "program": "dft", "known_error": "In our tests HSE06 closed several narrow gaps, of up to 0.3 eV, and an optical one of 0.75 eV. A zero can also be false where the real crystal has a lower symmetry."}, "values": {"band_gap_eV": 0.0}, "structure": {"origin_choice": 2, "cell": {"a": 4.975, "b": 8.622, "c": 19.15}, "sites": [["Sr", "8a", 0.125, 0.125, 0.125], ["C", "32h", 0.1243, 0.2914, 0.7474], ["C", "32h", 0.1244, 0.2918, 1]], "relaxed_in": "r²SCAN", "starting_structure": "a calculated one from the Open Quantum Materials Database"}, "ground_state": {"method": "r²SCAN", "program": "dft", "energy_above_hull_meV_per_atom": 2, "band_gap_eV": 0.0, "magnetic_order": "none"}, "run_times": {"this_property": ["HSE06 single point with band energies (18 atoms, 96 k-points, bands at 7 k-points): 36 s on 16 vCPUs (AMD EPYC)."]}}